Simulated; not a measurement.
{"formula": "La2OSeF2", "space_group": "R-3m", "property": "elastic stiffness", "method": {"name": "r²SCAN, from the stresses under strains of about 1% with the atoms relaxed, at 0 K", "program": "dft", "known_error": "In our tests of r²SCAN on semiconductors and insulators without moments, the bulk modulus was typically 6% from the measured one (167 crystals), and the shear modulus 4%, mostly too high (57)."}, "notes": ["The constants are the independent ones, in Voigt's notation, with x along a and y in the plane of a and b.", "The first three moduli are a polycrystal's, as Hill's means of Reuss's and Voigt's bounds, and they give the sound speeds and the Debye temperature. The hydrostatic bulk modulus is a single crystal's, in the limit of zero pressure. The minimum conductivity is Cahill's estimate of what vibrations alone would carry in the same solid fully disordered, at high temperature, and isn't the crystal's.", "An elastically stable crystal can still have unstable vibrations.", "The remaining notes are on the crystal's structure and ground state.", "The gap in r²SCAN is typically 20 to 30% too narrow, by our tests."], "caution": "The crystal's structure or ground state is in some doubt; see the notes after the results.", "values": {"bulk_modulus_GPa": 97.5, "shear_modulus_GPa": 47.4, "young_modulus_GPa": 122, "poisson_ratio": 0.29, "elastically_stable": true, "elastic_constants_GPa": {"C11": 170, "C12": 78.8, "C13": 55.3, "C33": 161, "C44": 45.1, "C14": 6.3}, "density_g_per_cm3": 6.14, "hydrostatic_bulk_modulus_GPa": 97.2, "bulk_modulus_bounds_GPa": [97.2, 97.9], "shear_modulus_bounds_GPa": [46.7, 48.0], "universal_anisotropy_index": 0.15, "bulk_over_shear_modulus": 2.06, "young_moduli_along_x_y_z_GPa": [126, 126, 137], "linear_compressibilities_along_x_y_z_per_TPa": [3.11, 3.11, 4.07], "longitudinal_sound_speed_km_per_s": 5.12, "transverse_sound_speed_km_per_s": 2.78, "mean_sound_speed_km_per_s": 3.1, "debye_temperature_K": 349, "minimum_lattice_thermal_conductivity_W_per_m_K": 0.85}, "structure": {"cell": {"a": 4.154, "c": 44.643}, "sites": [["La", "6c", 0, 0, 0.1332], ["La", "6c", 0, 0, 0.2934], ["O", "6c", 0, 0, 0.1862], ["Se", "6c", 0, 0, 0.4207], ["F", "6c", 0, 0, 0.0358], ["F", "6c", 0, 0, 0.348]], "relaxed_in": "r²SCAN", "starting_structure": "a calculated one from the Open Quantum Materials Database"}, "ground_state": {"method": "r²SCAN", "program": "dft", "energy_above_hull_meV_per_atom": 16, "magnetic_order": "none"}, "notes_on_the_results": {"notes": ["The remaining notes are on the crystal's structure and ground state.", "The crystal lies 16 meV per atom above another structure of this formula, one from OQMD in space group P6_3/m."]}, "run_times": {"this_property": ["r²SCAN relaxation in a fixed cell for the elastic constants, 4 runs (12 atoms, 100 k-points, 4 steps): 10 to 16 s each on 16 vCPUs (AMD EPYC), summing to 52 s."]}}